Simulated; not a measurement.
{"step": "Al(C2H5)* + H* → Al* + C2H6*", "face": "RuAl(110)", "about": "Part of a network of reactions for the thermal atomic layer deposition of RuAl on itself. The slab was cut from the crystal at rev-vdW-DF2's lattice (a = 2.993 Å), and is 6.3 Å thick, with its lowest 50% of atoms held and Al and Ru outermost. In rev-vdW-DF2 its surface energy is 42% above that of the lowest face that was tried, (100), at chemical potentials midway between those of the film's equilibria with its two neighbouring solids. In rev-vdW-DF2's tests of this slab with Cl, CO and an adatom, a finer k-mesh than the energies' moved an energy of adsorption by up to 0.007 eV (0.4%), a wider cell (where the site was the same) by 0.01 eV (0.6%), and more held layers by 0.05 eV (2.7%), where the percentages are of those energies' mean size. The clean slab has no moment in rev-vdW-DF2, but r²SCAN+rVV10 has a magnetic state that is 1 meV an atom lower, which isn't used.", "method": "Plane-wave PAW DFT in our DFT code. rev-vdW-DF2 made the structures and vibrations, from starts that learned potentials proposed, and r²SCAN+rVV10, optB88-vdW and RPBE are single points on those structures. optB88-vdW is close kin to rev-vdW-DF2, so their agreement shows little, and RPBE has no dispersion, so it binds large fragments too weakly. A star marks what is adsorbed. Each fragment is alone in its cell on a clean face, where a film that grows is crowded and rough. Energies are electronic, with no zero-point energy unless they say so. The slab is Al32Ru32, with its lowest 32 atoms held, in a cell of 1.01 nm² by 25 Å, with a dipole correction. Its k-mesh is 2×2 shifted for structures and 3×3 for energies, which are extrapolated from a Gaussian smearing of 0.2 eV. Each energy had a search for lower electronic states. rev-vdW-DF2's also tested for a magnet, and the other methods have spin only where it found one. Wavenumbers are with the slab held still, so by the reduced mass the stretch of a bond to one of its atoms is too low, by up to about half where that atom is much the lighter. Reactants and products are each at their lowest found, and apart, from runs that aren't among those timed here. Atoms count as bonded within 1.22 times the sum of their covalent radii plus 0.1 Å, and hollows of different stacking aren't told apart.", "search": "The learned potential PET-MAD began 18 scans and 40 guesses with the bonds half made, and refined the lowest, which it also tried at 24 other places. Another learned potential climbed from 32 copies of the lowest tops. DFT tried 3 of the lowest paths, and a lower one may exist. Moves between sites and conformers are taken to be faster than the step. One calculator jumped between all these structures, which is the likely cause of any warning on its trajectory's energy.", "known_errors": ["Against 15 barriers of small molecules on Ru, Rh, Ir and NiAl, derived from measurements (three are those of functionals that match molecular beams, one of them RPBE), the mean absolute error was 0.41 eV (46% of the mean size) in rev-vdW-DF2, 0.50 (55%) in r²SCAN+rVV10, 0.35 (39%) in optB88-vdW and 0.16 (18%) in RPBE. On average rev-vdW-DF2 put the 7 from the gas 0.56 eV (77%) too low, the 5 splittings on the surface 0.29 eV (31%) too low and the 3 recombinations 0.28 eV (22%) too high. In rev-vdW-DF2, 29 differences between them of over 0.2 eV (0.87 on average) were 58% off, and 86% had the right sign. So rev-vdW-DF2 missed our pass mark (0.2 eV and 25%, with differences under 50% off and 85% right in sign). RPBE met it. Trends between faces are barely tested. No measured case had a halogen, a precursor or a large ligand, or was on Mo or a silicide.", "In all 26 whole reactions that were checked against tabulated enthalpies (of metal halides, carbonyls and RuO₄), all four methods put the way from the gaseous precursor to the film too far uphill, by a mean 1.6 to 1.9 eV a molecule (47% to 57% of the mean size). Their spread doesn't show this error, and how it's shared among the steps is unknown.", "A random 162 steps were searched again on PET-MAD alone, about three times as hard and from another seed. In rev-vdW-DF2 its top was over 0.1 eV lower (about 14% of a typical barrier) in 24, and that much higher in 11. Only 10 of the lower ones were converged saddles that lead to the products, and those were at most 0.5 eV lower.", "As a test of the program alone, VASP made r²SCAN+rVV10 single points on the same structures for 1099 steps of smaller fragments without spin. Its barriers differed from our DFT code's by a mean 0.004 eV (0.6% of their mean size), and by at most 0.03."], "outcome": "The top is a saddle that was converged on DFT's forces, with a negative curvature along its mode. DFT relaxations from its two sides gave the structures before and after it. Those could stop at 0.05 eV/Å, so either may be a shelf and no true minimum.", "top_above_the_reactants_eV": {"rev-vdW-DF2": 1.64, "r²SCAN+rVV10": 1.8, "optB88-vdW": 1.69, "RPBE": 1.94, "range": "0.30 eV, 17% of their mean size (0.16 eV without RPBE)"}, "reaction_energy_eV": {"rev-vdW-DF2": 0.33, "r²SCAN+rVV10": 0.47, "optB88-vdW": 0.29, "RPBE": 0.57, "range": "0.28 eV, 67% of their mean size (0.18 eV without RPBE)", "signs": "agree"}, "rates": {"about": "By transition-state theory, at kT/h over the highest in free energy of the top and the two sides, with no tunnelling, diffusion or count of equivalent paths. Where two fragments meet, a constant is per site, and is to be multiplied by both coverages. The adsorbate's atoms vibrate harmonically on a rigid slab, with imaginary modes and those under 50 cm⁻¹ raised to that, which understates the entropy of what is loosely bound.", "°C": [200, 300, 400], "forward": {"rev-vdW-DF2_zero_point_change_to_the_top_eV": -0.05, "rev-vdW-DF2_prefactor_over_the_top_at_300_°C_per_s": "7.3e+12", "log10_rate_constant_per_s": {"rev-vdW-DF2": [-4.1, -1.1, 1.0], "r²SCAN+rVV10": [-5.9, -2.5, -0.2], "optB88-vdW": [-4.7, -1.6, 0.6], "RPBE": [-7.4, -3.8, -1.3], "range": [3.3, 2.7, 2.3], "range_without_RPBE": [1.8, 1.4, 1.2]}}, "backward": {"rev-vdW-DF2_zero_point_change_to_the_top_eV": -0.14, "rev-vdW-DF2_prefactor_over_the_top_at_300_°C_per_s": "4.1e+12", "log10_rate_constant_per_s": {"rev-vdW-DF2": [0.1, 2.4, 3.9], "r²SCAN+rVV10": [-0.1, 2.2, 3.8], "optB88-vdW": [-0.8, 1.6, 3.3], "RPBE": [-0.6, 1.8, 3.4], "range": [0.9, 0.8, 0.6], "range_without_RPBE": [0.9, 0.8, 0.6]}}}, "in_rev-vdW-DF2": {"apart": {"Al(C2H5)*": "Al to 2 Al and 2 Ru", "H*": "H to 2 Ru", "Al*": "Al to 2 Al and 2 Ru", "C2H6*": "no bond to the slab"}, "along_the_path": {"before": {"eV_against_the_top_on_the_structures_mesh": -1.73, "parting_Al1–C2_Å": 1.97, "forming_C2–H9_Å": 4.12, "bonded": "Al to 2 Al and 2 Ru; H to 2 Ru"}, "top": {"eV_against_the_top_on_the_structures_mesh": 0.0, "parting_Al1–C2_Å": 2.71, "forming_C2–H9_Å": 1.49, "bonded": "Al to 2 Al and 2 Ru; C to 1 Ru; H to 1 Ru"}, "after": {"eV_against_the_top_on_the_structures_mesh": -1.28, "parting_Al1–C2_Å": 5.44, "forming_C2–H9_Å": 1.12, "bonded": "Al to 2 Al and 2 Ru"}}, "at_the_top": {"bonds_to_the_slab_Å": {"Al1–Ru(s)": [2.33, 2.52], "Al1–Al(s)": [2.88, 2.89], "C2–Ru(s)": [2.51], "H9–Ru(s)": [1.69]}, "own_bonds_Å": {"C2–H3": 1.1, "C2–H4": 1.12, "C2–C5": 1.53, "C5–H6": 1.1, "C5–H7": 1.1, "C5–H8": 1.1}, "bader_charge_e": 0.76, "bader_charges_e": {"Al1": 1.01, "C2": -0.17, "H3": 0.02, "H4": -0.1, "C5": 0.03, "H6": 0.01, "H7": 0.0, "H8": 0.0, "H9": -0.05}, "work_function_eV": {"clean": 4.91, "with_it": 4.25}, "d_band_centre_of_the_bonded_atoms_when_clean_eV": -0.83, "largest_move_of_a_slab_atom_Å": 0.31, "wavenumbers_cm-1": "899i 32 52 104 122 184 215 259 281 313 417 692 926 957 972 1155 1243 1353 1364 1421 1433 1727 2697 2910 2973 2988 3009", "structure_Å": "Al1 0.00 0.00 1.93; C2 1.59 2.06 2.66; H3 2.54 1.55 2.88; H4 0.80 1.49 3.21; C5 1.55 3.47 3.26; H6 1.66 3.43 4.35; H7 2.36 4.10 2.85; H8 0.60 3.98 3.02; H9 1.89 2.60 1.31; Al(s) 1.90 -0.97 -0.03; Al(s) -1.53 1.46 -0.03; Ru(s) 1.09 1.53 0.26; Ru(s) -0.73 -1.05 -0.02"}}, "run_times": ["a search for a fragment's poses with the learned potential PET-MAD (72 atoms): 262 s on 16 vCPUs (AMD EPYC).", "a search for a step's saddles with the learned potential PET-MAD (73 atoms): 1,393 s on 16 vCPUs (Intel Xeon).", "rev-vdW-DF2 search for a saddle and its ends in our DFT code, with the learned potential PET-MAD choosing the steps, 2 runs (73 atoms): 714 to 1,482 s each on 16 vCPUs (AMD EPYC, Intel Xeon).", "rev-vdW-DF2 relaxation of a slab in our DFT code (64 atoms): 22 s on 16 vCPUs (AMD EPYC).", "rev-vdW-DF2 single point on a slab in our DFT code, with a search for lower electronic states, 3 runs (64 to 73 atoms): 15 to 615 s each on 16 vCPUs (AMD EPYC, Intel Xeon).", "r²SCAN+rVV10 single point on a slab in our DFT code, with a search for lower electronic states, 2 runs (64 to 73 atoms): 94 to 202 s each on 16 vCPUs (AMD EPYC, Intel Xeon).", "optB88-vdW single point on a slab in our DFT code, with a search for lower electronic states, 2 runs (64 to 73 atoms): 29 to 45 s each on 16 vCPUs (AMD EPYC, Intel Xeon).", "RPBE single point on a slab in our DFT code, with a search for lower electronic states, 2 runs (64 to 73 atoms): 24 to 102 s each on 16 vCPUs (AMD EPYC, Intel Xeon).", "searches for saddles and their ends with a learned potential, and not DFT (73 atoms): 35 s on one shared H100.", "rev-vdW-DF2 force constants of an adsorbate by finite differences in our DFT code, 2 runs (73 atoms): 343 to 495 s each on 16 vCPUs (AMD EPYC)."]}